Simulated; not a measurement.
{"formula": "CaScGa2Al2", "space_group": "P-3m1", "property": "optical response and colour of a metal", "method": {"name": "r²SCAN", "program": "dft", "known_error": "In our tests on 21 metals, its reflectance near 633 nm missed the measured one by 4 percentage points in the median, but by 19 to 28 in copper, TiN and AuAl₂, and in an earlier test by 38 in VN."}, "notes": ["The spectrum is that of independent particles, without local fields or spin–orbit coupling. The free electrons' damping isn't calculated, but taken as 0.1 eV. The transitions between bands are smeared by 0.1 eV, and their lifetimes, which would smooth peaks and dips, are left out.", "A reflectance is a flat surface's at normal incidence, and the colour is that of its mirror reflection in daylight. They and ε are means over polarisations. The film is free-standing and has that mean ε, and the sunlight is AM1.5G. The sphere is far smaller than the wavelength, and a value for a range is a mean over photon energy.", "The lowest plasmon is taken as the first energy at which ε₁ rises through zero with an ε₂ under 2, or under 5 if that zero is sharp. The strongest peak of energy loss can lie far higher. Over 8 eV ε₁ often grazes zero, so the plasmon can be many eV wide, and another zero could have counted. Its energy hasn't been tested against measurement."], "structure": {"cell": {"a": 4.37, "c": 7.278}, "sites": [["Ca", "1a", 0, 0, 0], ["Sc", "1b", 0, 0, 0.5], ["Ga", "2d", "1/3", "2/3", 0.2735], ["Al", "2d", "1/3", "2/3", 0.7148]], "relaxed_in": "r²SCAN", "starting_structure": "a calculated one from the Alexandria database"}, "values": {"unscreened_plasma_energy_of_free_electrons_eV": 4.21, "least_unscreened_plasma_energy_over_polarisations_eV": 4.15, "polarisation_of_plasmon_and_onset": "none, as they are those of the mean ε", "lowest_plasmon_eV": 13.95, "interband_onset_eV": null, "reflectance_percent": {"450 nm": 53, "550 nm": 51, "633 nm": 56, "650 nm": 57}, "permittivity_at_633_nm": {"ε1": -0.53, "ε2": 19}, "interband_ε2": {"0.5 eV": 70, "0.75 eV": 42, "1 eV": 36, "1.25 eV": 23, "1.5 eV": 18, "2 eV": 19, "3 eV": 14, "5 eV": 6.4}, "plasmonic_quality_−ε1/ε2_at_633_nm": 0.03, "colour_CIELAB": {"L*": 77, "a*": 5, "b*": 0, "C*": 5}, "sunlight_absorbed_by_an_opaque_piece_percent": 41, "daylight_through_a_10_nm_film_percent": 26, "width_of_hyperbolic_range_eV": 0.0, "absorption_of_a_small_sphere_in_water_um2_per_um3": {"400 to 700 nm": 16, "700 to 1350 nm": 5.5}, "mean_interband_ε2_from_800_to_2500_nm": 35}, "ground_state": {"method": "r²SCAN", "program": "dft", "energy_above_hull_meV_per_atom": 90, "magnetic_order": "none"}, "notes_on_the_results": {"notes": ["The free electrons' plasma energy is 4.21 eV (4.1 across c and 4.3 along c). The mean ε₁ first rises through zero at 1.64 eV, but with an ε₂ of 19 that is too damped to count as a plasmon. The lowest zero that is sharp, or has little loss, is the plasmon at 13.95 eV.", "The mean ε₂ of the transitions between bands is already over 1 at 0.3 eV, the lowest energy that is looked at, so no onset is given. A clear window, in which it stays under 1 just above the plasmon, is looked for only where the plasmon lies under 5 eV.", "At 633 nm, by axis, ε is 3.2 + 23i across c and −7.9 + 11i along c. Depending on the polarisation, it reflects 54% across c and 62% along c, a contrast of 9 points by the unrounded values.", "The absorption of a small sphere of it in water has no strong, clear peak between 0.5 and 5 eV, but rises to 73 μm² per μm³ by 5 eV. The sphere's plasmon needs ε₁ near −3.5 and a small ε₂.", "From 1.30 eV to 2.11 eV, ε₁ is negative for one polarisation and positive for another, and that is the widest of several such stretches. But to count as hyperbolic it has to be larger in size than ε₂ in both, and no such range is 0.05 eV wide. Within that stretch it comes nearest at 1.64 eV, where ε is 6.5 + 20i across c and −13 + 16i along c."]}, "run_times": {"this_property": ["r²SCAN single point with independent-particle optics (6 atoms, 600 k-points, 74 bands, k·p interpolation between the k-points): 75 s on 4 vCPUs (Intel Xeon)."]}}